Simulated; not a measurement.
{"formula": "CsW3Cl9", "space_group": "P-3", "property": "effective masses", "method": {"name": "r²SCAN+U+rVV10 without spin–orbit coupling or phonons, as the bare bands' conductivity masses, averaged over each edge's carriers at 300 K", "program": "The DFT code and BoltzTraP2 26.3.1"}, "notes": ["A carrier's mass is the harmonic mean over directions.", "The distance to the next band is the least at one k-point, among the states within 0.1 eV of the edge.", "The masses are averaged over magnetic domains.", "A density-of-states mass is that of one band with both spins which would hold as many carriers.", "Spin–orbit coupling on its heavy atoms can change the masses markedly.", "The moments are held in their order, which a real crystal may have lost at 300 K. Another order, even of nearly the same energy, can halve or double a heavy mass.", "Values are capped at 50 mₑ. A heavier mass is only rough, and the interpolation's noise can make it far too light.", "These masses can depend strongly on the U, and with the same U two codes differed by a quarter in one of our tests. Real carriers in such a crystal may hop as small polarons, which are left out.", "The remaining notes are on the crystal's structure and ground state.", "The magnetic orders were compared without spin–orbit coupling, which is strong on W, and can change which is lowest.", "r²SCAN+U+rVV10 can choose the wrong magnetic order, or give one to a crystal that really has none."], "caution": "Some of these results are doubtful; see the notes after them.", "structure": {"cell": {"a": 9.34, "c": 8.594}, "sites": [["Cs", "2d", "1/3", "2/3", 0.1214], ["W", "6g", 0.0375, 0.2086, 0.6468], ["Cl", "6g", 0.0407, 0.2287, 0.1749], ["Cl", "6g", 0.0767, 0.4359, 0.8091], ["Cl", "6g", 0.1472, 0.7283, 0.4999]], "relaxed_in": "r²SCAN+U+rVV10 (U = 3 eV on W)", "starting_structure": "a calculated one from the Materials Project"}, "values": {"electron_mass_mₑ": 32, "electron_masses_by_direction_mₑ": {"in the ab plane": "over 50", "along c": 18}, "electron_density_of_states_mass_mₑ": 13, "effective_density_of_conduction_states_at_300_K_per_cm3": 1.2e+21, "conduction_bottom_at": "M", "distance_to_the_next_conduction_band_of_its_spin_eV": 0.22, "distance_to_the_conduction_bottom_of_the_other_spin_eV": 0.0, "hole_mass_mₑ": 4.2, "hole_masses_by_direction_mₑ": {"in the ab plane": 4.9, "along c": 3.2}, "hole_density_of_states_mass_mₑ": 2.9, "effective_density_of_valence_states_at_300_K_per_cm3": 1.2e+20, "valence_top_at": "L", "distance_to_the_next_valence_band_of_its_spin_eV": 0.04, "distance_to_the_valence_top_of_the_other_spin_eV": 0.01}, "ground_state": {"method": "r²SCAN+U+rVV10", "program": "dft", "energy_above_hull_meV_per_atom": 134, "magnetic_order": "ferrimagnetic"}, "notes_on_the_results": {"notes": ["Electrons, whose edge lies at M: 52 mₑ in the ab plane and 17.8 along c, with a harmonic mean of 31.8. Their density-of-states mass, that of one band with both spins which would hold as many carriers as all their valleys do, is 13.1 mₑ. At the edge's own wavevector, the next band of its spin lies 0.27 eV higher. Among the states within 0.1 eV of the edge, that vertical distance falls to about 0.22 eV. The other spin's edge lies at about the same level.", "HSE06 puts the conduction bottom at Γ, so the electrons' masses may differ from these.", "The remaining notes are on the crystal's structure and ground state.", "The lowest calculated mixture of competing phases rests on the fitted energy of W, with which that metal's compounds are usually off by 0.1 eV for each of its atoms, and seldom by over 0.3. Alloys and other metal-rich compounds of W are left out in r²SCAN+U+rVV10, and one of them might lower the mixture.", "Its opposed W moments are equal, as in an antiferromagnet, and it counts as ferrimagnetic only because the cell that was calculated lacks the symmetry that relates their sites in the structure that is given.", "In its magnetic order, a distortion shifts atoms by up to 0.08 Å, which is averaged out in the structure that is given.", "The gap in r²SCAN+U+rVV10 may be too narrow, but a U on Mo or W can also open a gap in a crystal that is really a metal.", "A U works against bonds between atoms of Mo or W, and favours moments in their place: in our tests with r²SCAN, it removed the pairs of MoO₂'s measured structure, and took the real La₂Mo₂O₇ from 9 to 67 meV per atom above the hull. Here such atoms have moments and lie near enough to bond, so those moments, the structure and any gap may be false, and the crystal may seem more stable than it is."], "on_the_method": {"known_error": "We have no test on magnets or on bands as narrow as its electrons' and holes', whose masses depend strongly on the functional and the U, and whose real carriers often hop as small polarons."}}, "run_times": {"this_property": ["r²SCAN+U+rVV10 single point with band energies, 4 runs (26 atoms, 64 k-points, spin-polarised): from 2.0 min (bands at 61 k-points) to 5.5 min (bands at 320 k-points) on 16 vCPUs (AMD EPYC), summing to 18 min.", "BoltzTraP2, band interpolation and Boltzmann transport (26 atoms, 14 bands, 326 irreducible k-points): 3 s on 4 vCPUs (AMD EPYC).", "Together these used 4.7 vCPU-hours."]}}